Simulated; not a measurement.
{"formula": "K2TeOF4", "space_group": "Cmcm", "property": "surface energy and band edges", "of": {"face": "(0 2 1)", "termination": "K, with KOF2 at 0.62 Å beneath it as cut"}, "method": {"name": "r²SCAN on a slab, with HSE06 for the band edges that are marked so", "program": "dft", "known_error": "In our tests on ten faces, ionisation energies were on average 0.4 eV off in HSE06 and 0.8 in r²SCAN, and up to 1.1 and 1.7 too low (MgO), and seven faces' affinities 0.3 and 0.4 eV off on average, and up to 0.9 and 1.2; the surface energy is untested."}, "notes": ["The cut breaks 13.5 K–F (2.58 to 3.03 Å) and 6.8 K–O (2.69 to 3.32 Å) bonds per nm², for the two new faces together.", "The slab is bare and stoichiometric. A learned potential (PET-OMat) chose its cut and starting positions, from which r²SCAN relaxed it, with its middle held. A reconstruction may have been missed.", "The values leave out spin–orbit coupling.", "The remaining notes are on the crystal's structure and ground state.", "The gap of a halide in r²SCAN is typically 25 to 35% too narrow, by our tests."], "caution": "Some of these results are doubtful; see the notes after them.", "values": {"surface_energy_J_per_m2": null, "ionisation_energy_eV": 6.32, "electron_affinity_eV": 0.85, "ionisation_energy_hse06_eV": 7.08, "electron_affinity_hse06_eV": 0.62, "gap_at_face_eV": 5.47, "tensile_surface_stress_averaged_over_directions_N_per_m": 0.4, "outer_atoms_move_out_from_slab_middle_A": {"K": -0.27}}, "structure": {"cell": {"a": 6.257, "b": 13.48, "c": 6.638}, "sites": [["K", "4c", 0, 0.0616, 0.25], ["K", "4c", 0, 0.7463, 0.25], ["Te", "4c", 0, 0.3943, 0.25], ["O", "4c", 0, 0.2612, 0.25], ["F", "16h", 0.2401, 0.3892, 0.0346]], "relaxed_in": "r²SCAN", "starting_structure": "a calculated one from the Materials Project", "slab": {"atoms": 80, "thickness_A": 23.6, "surface_cell": {"a": 6.26, "b": 9.96, "gamma": 108.3}}}, "ground_state": {"method": "r²SCAN", "program": "dft", "energy_above_hull_meV_per_atom": 9, "magnetic_order": "none"}, "notes_on_the_results": {"notes": ["Relaxed in a learned potential, the crystal would itself distort in this face's cell. That may have lowered the surface energy by up to 0.10 J/m², so it isn't given as a value. The slab's free planes may have distorted too, so its other values are less sure."]}, "run_times": {"this_property": ["The learned potential PET-OMat, first guess at the structure, which DFT may not use (16 atoms): 8 s on 4 vCPUs (Intel Xeon).", "The learned potential PET-OMat, screening and relaxations of candidate slabs, 3 runs (at most 128 atoms): from 1.8 min (1 face) to 15 min (13 faces) on 16 vCPUs (AMD EPYC), summing to 22 min.", "r²SCAN relaxation in a fixed cell, 6 runs (9 k-points, cell with vacuum): from 17 s (32 atoms, 7 steps) to 40 s (48 atoms, 6 steps) on 16 vCPUs, summing to 2.8 min.", "r²SCAN single point, 7 runs: from 19 s (16 atoms, 4×4×4 k-mesh) to 55 s (48 atoms, 4 k-points, cell with vacuum) on 4 vCPUs (Intel Xeon), summing to 3.9 min.", "r²SCAN single point, 5 runs (16 k-points, cell with vacuum): from 14 s (32 atoms) to 38 s (80 atoms) on 16 vCPUs, summing to 2.4 min.", "r²SCAN single point with band energies, 3 runs (16 k-points, cell with vacuum): from 28 s (48 atoms, bands at 13 k-points) to 62 s (80 atoms, bands at 15 k-points) on 16 vCPUs, summing to 2.3 min.", "r²SCAN single point with band energies, 2 runs (16 atoms, bands at 1 k-point): 9 s (3×3×3 k-mesh) and 11 s (36 k-points) on 4 vCPUs (Intel Xeon).", "HSE06 single point with band energies (16 atoms, 3×3×3 k-mesh, bands at 5 k-points): 17 s on 16 vCPUs (Intel Xeon).", "HSE06 single point, 3 runs (4 k-points, cell with vacuum): from 16 s (32 atoms) to 66 s (48 atoms) on 16 vCPUs, summing to 98 s.", "Together these used 8.7 vCPU-hours.", "These runs were for 3 cuts of its faces together."]}}